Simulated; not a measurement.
{"formula": "SrAs", "space_group": "P-62m", "property": "Raman spectrum", "method": {"name": "harmonic modes at Γ, from force constants by displacements in r²SCAN+rVV10, and Born charges and Raman tensors by perturbation theory in r²SCAN, with Placzek's formula for a powder's areas at 532 nm and 300 K, off resonance", "program": "The DFT code, with our own scripts for the modes, their symmetries and their areas", "known_error": "In our tests on 40 insulators, half of 110 measured Raman lines were met within 1.4%, and nine in ten within 7%; the line of largest area was the one that is measured strongest in 8 of 10 crystals (whose spectra we took from memory), and no efficiency was set against a measured one."}, "notes": ["Strongest means of largest area. Widths aren't calculated, and a narrow line may stand taller.", "Only a few kinds of bond are examined in naming a mode's motion, so it may also stretch others.", "Polar modes are given at their transverse frequencies, with only the Raman area that is scattered within about 15 cm⁻¹ of those. Their longitudinal and oblique waves scatter at other frequencies, and are left out of the lines, the total and the shares."], "caution": "Some of these results are doubtful; see the notes after them.", "structure": {"cell": {"a": 8.268, "c": 6.188}, "sites": [["Sr", "3f", 0.3116, 0, 0], ["Sr", "3g", 0.646, 0, 0.5], ["As", "2e", 0, 0, 0.298], ["As", "4h", "1/3", "2/3", 0.2076]], "relaxed_in": "r²SCAN+rVV10", "starting_structure": "a calculated one from the Materials Project"}, "values": {"lines_allowed_by_symmetry": 15, "strongest_line_cm-1": 206, "strongest_line_percent_of_area": 75, "strongest_line_efficiency_1e-9_per_cm_per_sr": 19000, "total_efficiency_1e-9_per_cm_per_sr": 25000, "lines": [{"frequency_cm-1": 94, "symmetry": "E″", "area_percent_of_strongest": 1, "kinetic_energy_and_motion": "Sr 56%, As 44%"}, {"frequency_cm-1": 99, "symmetry": "E″", "area_percent_of_strongest": "<1", "kinetic_energy_and_motion": "Sr 63%, As 37%"}, {"frequency_cm-1": 101, "symmetry": "E′", "area_percent_of_strongest": "<1", "kinetic_energy_and_motion": "Sr 52%, As 48%"}, {"frequency_cm-1": 102, "symmetry": "A1′", "area_percent_of_strongest": 12, "kinetic_energy_and_motion": "Sr 95%"}, {"frequency_cm-1": 105, "symmetry": "E′", "area_percent_of_strongest": "<1", "kinetic_energy_and_motion": "Sr 70%, As 30%"}, {"frequency_cm-1": 111, "symmetry": "E″", "area_percent_of_strongest": "<1", "kinetic_energy_and_motion": "As 82%, Sr 18%; turns As₂ groups"}, {"frequency_cm-1": 119, "symmetry": "E′", "area_percent_of_strongest": "<1", "kinetic_energy_and_motion": "Sr 89%"}, {"frequency_cm-1": 129, "symmetry": "E″", "area_percent_of_strongest": "<1", "kinetic_energy_and_motion": "As 77%, Sr 23%; turns As₂ groups"}, {"frequency_cm-1": 140, "symmetry": "E″", "area_percent_of_strongest": "<1", "kinetic_energy_and_motion": "As 60%, Sr 40%; turns As₂ groups"}, {"frequency_cm-1": 150, "symmetry": "E′", "area_percent_of_strongest": "<1", "kinetic_energy_and_motion": "As 62%, Sr 38%; shifts As₂ groups"}, {"frequency_cm-1": 152, "symmetry": "A1′", "area_percent_of_strongest": 2, "kinetic_energy_and_motion": "Sr 99%"}, {"frequency_cm-1": 160, "symmetry": "E′", "area_percent_of_strongest": "<1", "kinetic_energy_and_motion": "As 54%, Sr 46%"}, {"frequency_cm-1": 166, "symmetry": "E′", "area_percent_of_strongest": "<1", "kinetic_energy_and_motion": "Sr 51%, As 49%"}, {"frequency_cm-1": 206, "symmetry": "A1′", "area_percent_of_strongest": 100, "kinetic_energy_and_motion": "As 97%; stretches As–As"}, {"frequency_cm-1": 238, "symmetry": "A1′", "area_percent_of_strongest": 16, "kinetic_energy_and_motion": "As 96%; stretches As–As"}], "optical_modes_by_where_symmetry_allows_them": {"Raman": "4A1′ + 5E″", "infrared": "3A2″", "Raman and infrared": "6E′", "neither Raman nor infrared": "A1″ + 3A2′"}, "mean_electronic_permittivity": 7.36}, "ground_state": {"method": "r²SCAN+rVV10", "program": "dft", "energy_above_hull_meV_per_atom": 0, "magnetic_order": "none"}, "notes_on_the_results": {"notes": ["In the vibration at 206 cm⁻¹, with the largest move of an atom taken as 0.1 Å, the first-order changes of length include −0.02 to +0.20 Å for As–As (2.50 to 2.57 Å long, and changing most at 2.57) and −0.06 to +0.05 Å for Sr–As (3.13 to 3.23 Å long, and changing most at 3.23).", "For the three strongest lines, the sites with at least 15% of the kinetic energy are: As2 (97%) in the A1′ line at 206 cm⁻¹; As1 (96%) in the A1′ line at 238 cm⁻¹; Sr2 (58%) and Sr1 (37%) in the A1′ line at 102 cm⁻¹. An element's sites are numbered in the structure's order.", "With a least direct gap of only 1.10 eV in r²SCAN+rVV10, the Raman strengths are rough, and in our test a gap of 1.2 eV gave ZnO the wrong strongest line. They grow fast as a gap narrows, so any error in the gap shows in them, and a laser of 2.33 eV that is near the real gap, or above it, gives other strengths, by resonance.", "A separate calculation of its harmonic spectrum, by frozen waves, found no imaginary mode at its own wavevectors.", "The remaining notes are on the crystal's structure and ground state.", "In r²SCAN+rVV10, a gap as narrow as this crystal's is often half the real one, or less."]}, "run_times": {"this_property": ["r²SCAN+rVV10 finite-difference Γ-point phonons with their ground state (12 atoms, 80 k-points): 76 s on 16 vCPUs (AMD EPYC).", "r²SCAN DFPT permittivity and Born charges with their ground state (12 atoms, 80 k-points, 252-point k-mesh for the density and further k-points of its own for the field's response): 86 s on 16 vCPUs (AMD EPYC).", "r²SCAN DFPT Raman tensors and χ⁽²⁾ with their ground state (12 atoms, 36 k-points, 288-point k-mesh for the density and further k-points of its own for the field's response): 11 min on 16 vCPUs (AMD EPYC).", "Together these used 3.7 vCPU-hours."]}}